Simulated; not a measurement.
{"formula": "C13H9IN2O2", "space_group": "P-1", "property": "band gap", "method": {"name": "HSE06, without phonons or spin–orbit coupling, but for the values that name the coupling", "program": "dft", "known_error": ""}, "notes": ["HSE06's band edges were sought on its k-mesh, at points where the ground state's bands lie at or near their edges, and where its own levels pointed to a narrower gap. So a place that symmetry doesn't fix is usually taken from those bands, and is only rough.", "The change that spin–orbit coupling makes to the gap is from HSE06 made self-consistent with it.", "Coordinates of k are in the reciprocal axes of the conventional cell."], "values": {"band_gap_eV": 2.76, "gap_type": "indirect, but nearly direct", "valence_top_at": "near k = (0.22, 0.02, 0.08)", "conduction_bottom_at": "near k = (0.6, 0.18, 0.34)", "least_direct_gap_eV": 2.78, "least_direct_gap_at": "zone-boundary point k = (0.5, 0, 0)", "band_gap_with_spin_orbit_eV": 2.72, "gap_type_with_spin_orbit": "direct, or nearly so", "least_direct_gap_with_spin_orbit_eV": 2.72}, "structure": {"cell": {"a": 7.683, "b": 8.323, "c": 11.224, "alpha": 82.14, "beta": 70.78, "gamma": 61.46}, "sites": [["C", "2i", 0.0533, 0.3838, 0.2872], ["C", "2i", 0.0806, 0.2396, 0.5249], ["C", "2i", 0.0901, 0.7241, 0.5143], ["C", "2i", 0.1004, 0.1612, 0.6464], ["C", "2i", 0.1037, 0.653, 0.632], ["C", "2i", 0.2235, 0.3502, 0.3242], ["C", "2i", 0.2367, 0.2785, 0.4414], ["C", "2i", 0.241, 0.0728, 0.81], ["C", "2i", 0.2491, 0.9005, 0.83], ["C", "2i", 0.2513, 0.1572, 0.9057], ["C", "2i", 0.2642, 0.0724, 0.0201], ["C", "2i", 0.2654, 0.8184, 0.9447], ["C", "2i", 0.2734, 0.9005, 0.0409], ["H", "2i", -0.0037, 0.1018, 0.6958], ["H", "2i", 0.0404, 0.442, 0.1963], ["H", "2i", 0.2387, 0.6206, 0.6599], ["H", "2i", 0.2459, 0.8305, 0.7569], ["H", "2i", 0.2482, 0.2899, 0.8894], ["H", "2i", 0.2718, 0.139, 0.0934], ["H", "2i", 0.2914, 0.8292, 0.1276], ["H", "2i", 0.3434, 0.3827, 0.2621], ["H", "2i", 0.3683, 0.2504, 0.4719], ["O", "2i", 0.2711, 0.5723, 0.0696], ["O", "2i", 0.2806, 0.5617, 0.8758], ["N", "2i", 0.2283, 0.1618, 0.6961], ["N", "2i", 0.2735, 0.6383, 0.9647], ["I", "2i", 0.3465, 0.761, 0.3976]], "relaxed_in": "r²SCAN+rVV10", "starting_structure": "a measured one from the Crystallography Open Database"}, "ground_state": {"method": "r²SCAN+rVV10", "program": "dft", "energy_above_hull_meV_per_atom": 405, "band_gap_eV": 2.01, "band_gap_with_spin_orbit_eV": 1.96, "magnetic_order": "none"}, "run_times": {"this_property": ["HSE06 single point with band energies (54 atoms, 18 k-points, bands at 8 k-points): 37 s on 32 vCPUs (Intel Xeon).", "HSE06 single point with band energies (54 atoms, 12 k-points, bands at 3 k-points): 25 s on 16 vCPUs (AMD EPYC).", "HSE06+SOC single point with band energies (54 atoms, 12 k-points, bands at 3 k-points): 2.7 min on 32 vCPUs (Intel Xeon).", "Together these used 1.9 vCPU-hours."]}}